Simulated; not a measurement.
{"series": "Knocking O, kicked with any ligands of its own, off a rearranged form of amorphous InGaZnO₄ with OH, along the normal, after a modification (added HCl)", "what_changes": "the coverage, and with it the site", "about": "These values are gathered from the members' own records, and the series may have further members that aren't given here. A pair of members is compared in the methods that have both. The methods disagree on it if two put it in opposite orders, each by more than any stated margin, and it's otherwise too close to tell if one is within that margin. Signs are counted likewise. A percentage is null where the mean size is within the margin. Agreement between methods doesn't show that they're right.", "quantities": [{"quantity": "the least kick that takes it off, in eV", "methods_and_checks": ["Molecular dynamics in r²SCAN in VASP, on few k-points, with each threshold found to within 3%. Where surfaces are compared, each has one site, chosen for its few bonds to the host, and beside a foreign atom if any is. It needn't be the easiest site. A group's atoms all get the same velocity, and the threshold for a recoil of just one of them could be quite different. A sample was searched again in other functionals. Three thresholds in r²SCAN were checked against electron-beam damage. A threshold's largest part is the energy to free an atom, which was checked by 24 elements' cohesive energies, without zero-point or spin–orbit terms. In r²SCAN those are a mean of 0.36 eV (6%) off, and the differences between elements 0.51 eV (25%), of which 94% have the right sign. The three thresholds meet the marks that were set beforehand, and those differences miss theirs, of 20%. Neither check has a surface of this sort, so it's unchecked."], "members": [{"member": "none: OH from atom 102, with 1 bond to Ga", "r²SCAN": 5.27}, {"member": "1 in the cell, or 0.9 per nm²: H₂O from atom 69, with 1 bond to Zn", "r²SCAN": 1.6}, {"member": "6 in the cell, or 5.2 per nm²: H₂O from atom 100, with 0 bonds to the rest", "r²SCAN": 1.11}]}, {"quantity": "the frozen removal energy, in eV", "methods_and_checks": ["In VASP, on few k-points. The energy to take the kicked atoms far away with every atom frozen, theirs and the slab's, as single points on the r²SCAN structure. The slab and the free atoms are each neutral, and each the lowest that a few starting spins led to. The other methods start from r²SCAN's electronic states, and only rVV10 has long-range dispersion. Nothing relaxes, so it's more than a desorption energy. It can't be measured."], "members": [{"member": "none: OH from atom 102, with 1 bond to Ga", "r²SCAN": 4.59, "r²SCAN+rVV10": 4.66, "PBEsol": 4.79, "RPBE": 4.21, "HSE06": 4.61}, {"member": "1 in the cell, or 0.9 per nm²: H₂O from atom 69, with 1 bond to Zn", "r²SCAN": 1.59, "r²SCAN+rVV10": 1.76, "PBEsol": 1.55, "RPBE": 0.85, "HSE06": 1.38}, {"member": "6 in the cell, or 5.2 per nm²: H₂O from atom 100, with 0 bonds to the rest", "r²SCAN": 1.2, "r²SCAN+rVV10": 1.31, "PBEsol": 1.26, "RPBE": 0.72, "HSE06": 1.08}], "agreement": {"margin": 0.1, "all methods": {"on_each_member's_sign": {"agree": 3, "disagree": 0}, "on_each_pair's_order": {"agree": 3, "disagree": 0}}, "r²SCAN+rVV10 against r²SCAN": {"on_each_member's_sign": {"agree": 3, "disagree": 0}, "on_each_pair's_order": {"agree": 3, "disagree": 0}, "mean_difference": 0.117, "mean_absolute_difference_as_percent_of_the_mean_size": 4.7, "mean_absolute_difference_in_changes_between_members_as_percent_of_their_mean_size": 2.9}, "PBEsol against r²SCAN": {"on_each_member's_sign": {"agree": 3, "disagree": 0}, "on_each_pair's_order": {"agree": 3, "disagree": 0}, "mean_difference": 0.0733, "mean_absolute_difference_as_percent_of_the_mean_size": 4.1, "mean_absolute_difference_in_changes_between_members_as_percent_of_their_mean_size": 7.1}, "RPBE against r²SCAN": {"on_each_member's_sign": {"agree": 3, "disagree": 0}, "on_each_pair's_order": {"agree": 3, "disagree": 0}, "mean_difference": -0.533, "mean_absolute_difference_as_percent_of_the_mean_size": 21.7, "mean_absolute_difference_in_changes_between_members_as_percent_of_their_mean_size": 10.6}, "HSE06 against r²SCAN": {"on_each_member's_sign": {"agree": 3, "disagree": 0}, "on_each_pair's_order": {"agree": 3, "disagree": 0}, "mean_difference": -0.103, "mean_absolute_difference_as_percent_of_the_mean_size": 4.7, "mean_absolute_difference_in_changes_between_members_as_percent_of_their_mean_size": 6.8}}}]}